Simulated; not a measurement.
{"formula": "ZnHf(SO4)3", "space_group": "R3c", "property": "piezoelectric response", "method": {"name": "r²SCAN, from the Berry phases and stresses of strained cells, the Born charges and the vibrations at Γ, at 0 K", "program": "dft", "known_error": "In our tests of r²SCAN on three crystals like wurtzite, d₃₃ was 2 to 20% from the measured one, and a soft crystal's coefficients, or those whose electrons' and atoms' parts largely cancel, can be much further off."}, "notes": ["The values leave out spin–orbit coupling.", "The remaining notes are on the crystal's structure and ground state.", "The gap in r²SCAN is typically 20 to 30% too narrow, by our tests."], "structure": {"cell": {"a": 8.683, "c": 22.781}, "sites": [["Zn", "6a", 0, 0, 0.0016], ["Hf", "6a", 0, 0, 0.2086], ["S", "18b", 0.0095, 0.2933, 0.1023], ["O", "18b", 0.0334, 0.2084, 0.7596], ["O", "18b", 0.0443, 0.2155, 0.0513], ["O", "18b", 0.1573, 0.4615, 0.8216], ["O", "18b", 0.1545, 0.47, 0.1139]], "relaxed_in": "r²SCAN", "starting_structure": "a calculated one from the Materials Project"}, "values": {"largest_longitudinal_e_C_per_m2": null, "largest_longitudinal_d_pC_per_N": null, "largest_shear_d_pC_per_N": null, "size_of_hydrostatic_d_pC_per_N": null, "largest_longitudinal_g_mV_m_per_N": null, "largest_thickness_coupling_k2_percent": null, "largest_shear_thickness_coupling_k2_percent": null, "largest_clamped_film_e31f_C_per_m2": null, "largest_harvesting_figure_GPa": null, "e_C_per_m2": null, "d_pC_per_N": null}, "ground_state": {"method": "r²SCAN", "program": "dft", "energy_above_hull_meV_per_atom": 0, "magnetic_order": "none"}, "notes_on_the_results": {"notes": ["No reliable coefficients were found. A vibration at Γ is imaginary, at 57i cm⁻¹, so in r²SCAN the crystal would distort, unless zero-point motion or heat holds it. The response to a strain is given only at a minimum. That vibration's kinetic energy is 97% O. Moving the atoms along the vibration at 57i cm⁻¹ would lower the space group to R3."]}, "run_times": {"this_property": ["r²SCAN DFPT Γ-point phonons, permittivity and Born charges with their ground state (34 atoms, 25 k-points, further k-points of its own for the field's response): 93 s on 16 vCPUs (AMD EPYC)."]}}